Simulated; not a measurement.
{"formula": "ScRhP", "space_group": "P2_1/m", "property": "orbital make-up of the electronic states", "method": {"name": "r²SCAN, with Löwdin's projections of the states", "program": "our DFT code", "known_error": "In our tests on 61 crystals, our DFT code and VASP agreed within 0.05 eV on a centre and 1 point on a share nine times in ten, but another choice of orbitals often changes a share by 10 to 60% of itself, and typically moves a centre by 0.1 eV, or by 0.3 for an early metal's d and 0.7 for a metal's p."}, "notes": ["Our DFT code projects the states on free atoms' orbitals, made orthogonal by Löwdin's method, and our own script averages over energy, so counts and shares are approximate.", "A shell's centre is the mean energy of the middle 80% of its filled states, over all its element's atoms, and its marks are the means around their 10% and 90% points. Its count includes its share of the bonds, so a formally empty shell has one too.", "Energies are from the Fermi level, and states are counted down to −12 eV, or −17 for Sc 3d and P 3p. A shell may have gaps between its marks, so its centre is a mean and needn't be a level. Weight in a distant band can pull a mark far out, and the centre too.", "Densities of states are of both spins, and are converged to about 5%, except beside narrow peaks and in dips. Those at the Fermi level are averaged over about 0.1 eV, so beside a steep edge they take in its tail.", "The rest of the states lies in shells that aren't named, such as most elements' outer s, or in no orbital, as between the atoms. Most metals' empty p shells aren't projected on, so their neighbours' counts and shares take in part of that weight.", "The d shell of Sc is wide enough to take in part of the neighbours' states, so its weight in the filled states and at the Fermi level can be too high."], "caution": "The crystal's structure or ground state is in some doubt; see the notes after the results.", "structure": {"cell": {"a": 6.497, "b": 3.74, "c": 11.189, "beta": 90.93}, "sites": [["Sc", "2e", 0.0245, 0.25, 0.2088], ["Sc", "2e", 0.5338, 0.25, 0.1176], ["Sc", "2e", 0.6515, 0.25, 0.4209], ["Rh", "2e", 0.0087, 0.25, 0.5936], ["Rh", "2e", 0.1544, 0.25, 0.9584], ["Rh", "2e", 0.6388, 0.25, 0.7056], ["P", "2e", 0.2329, 0.25, 0.4173], ["P", "2e", 0.2704, 0.25, 0.7504], ["P", "2e", 0.7624, 0.25, 0.9184]], "relaxed_in": "r²SCAN", "starting_structure": "a calculated one from the Alexandria database"}, "values": {"filled_shells": {"Sc 3d": {"electrons_per_atom": 1.9, "centre_eV": -2.45, "lower_mark_eV": -7.3, "upper_mark_eV": -0.3}, "Rh 4d": {"electrons_per_atom": 8.4, "centre_eV": -2.9, "lower_mark_eV": -5.4, "upper_mark_eV": -0.8}, "P 3p": {"electrons_per_atom": 3.8, "centre_eV": -4.37, "lower_mark_eV": -6.1, "upper_mark_eV": -1.1}}, "states_at_the_fermi_level_per_eV_per_atom": 0.54, "mean_states_per_eV_per_atom_in_ranges_from_the_fermi_level": {"−1.5 to 0 eV": 0.65, "−0.3 to 0 eV": 0.73, "0 to 0.3 eV": 0.45, "0 to 1.5 eV": 0.31}, "shares_at_the_fermi_level_percent": {"Rh 4d": 44, "Sc 3d": 30, "P 3p": 19, "the rest": 7}, "states_at_the_fermi_level_per_eV_per_atom_of_its_element": {"Sc 3d": 0.49, "Rh 4d": 0.71, "P 3p": 0.3}}, "ground_state": {"method": "r²SCAN", "program": "our DFT code", "energy_above_hull_meV_per_atom": 8, "magnetic_order": "none"}, "notes_on_the_results": {"notes": ["Within 1.5 eV of the Fermi level the density of states, per eV and atom and averaged over about 0.1 eV, is highest (0.85) at the lower end of that range. Within 1.5 eV of the Fermi level it is lowest (0.19) at +0.60 eV.", "The remaining notes are on the crystal's structure and ground state.", "The crystal lies 8 meV per atom above another structure of this formula, one built by analogy with a form of ScCoP, in space group Pnma."]}, "run_times": {"this_property": ["Our DFT code, r²SCAN single point with density of states (18 atoms, 240 k-points, 1,080-point k-mesh for the density of states): 2.3 min on 16 vCPUs (Intel Xeon)."]}}